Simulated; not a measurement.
{"formula": "Ti3CrIr12", "space_group": "P4/mmm", "property": "magnetic ground state among collinear orders", "method": {"name": "r²SCAN", "program": "dft", "known_error": "On metals of V to Ni other than oxides and halides in our tests, it told rightly whether a magnet has a net moment or is an antiferromagnet in 82 of 96, made strong magnets' net moments 14% too large on average, and gave moments to 13 of 22 that have no magnetic order. Its competing phases and elements may have used any of our builds. Put on one zero, their energies agreed within 0.13 meV per atom in nine of ten, but about one magnetic run in fifty ended in another state."}, "notes": ["The moments are spins alone, and a site's is that within a sphere whose radius is about 0.4 of its atom's shortest bond.", "A label such as Ir2 counts that element's sites, in the structure's order.", "The values with spin–orbit coupling rest on a further run, with no atom moved and the spins started along c. All the others leave it out.", "r²SCAN puts the magnetic metals Cr, Fe and Co too low in energy beside many of their compounds, so one that has been made can seem unstable, most of all where that element is among its competing phases.", "Plain r²SCAN's moments in the antiferromagnetic metals that we tested were about right where the measured ones are large, but 1 to 2 μB too high where those are about 2 μB or less. Plain r²SCAN also gives moments, small or large, to many metals that have no magnetic order."], "caution": "Some of these results are doubtful; see the notes after them.", "structure": {"cell": {"a": 3.837, "c": 15.371}, "sites": [["Ti", "1a", 0, 0, 0], ["Ti", "2g", 0, 0, 0.2491], ["Cr", "1b", 0, 0, 0.5], ["Ir", "1c", 0.5, 0.5, 0], ["Ir", "1d", 0.5, 0.5, 0.5], ["Ir", "2h", 0.5, 0.5, 0.252], ["Ir", "4i", 0, 0.5, 0.1261], ["Ir", "4i", 0, 0.5, 0.3785]], "relaxed_in": "r²SCAN", "starting_structure": "a calculated one from the Alexandria database"}, "values": {"magnetic_order": "antiferromagnetic", "kind_of_order_is_decided_in_this_method": false, "net_moment_μB_per_formula_unit": 0.0, "site_moments_μB": {"Cr": [2.01, -2.01], "Ir2": [0.28, -0.28], "Ir3": [0.08, -0.08], "Ir5": [0.18, -0.18]}, "with_spin_orbit": {"sizes_of_spin_moments_μB": {"Cr": 2.03, "Ir": {"from": 0.0, "to": 0.26}}}, "without_it_on_the_same_k_points": {"sizes_of_spin_moments_μB": {"Cr": 2.0, "Ir": {"from": 0.0, "to": 0.28}}}, "list_of_orders": [{"order": "the ground state's order (spins opposed in none of the Cr–Cr pairs at 3.84 Å and all at 15.38 Å)", "energy_meV_per_magnetic_atom": -5.2}, {"order": "parallel spins", "energy_meV_per_magnetic_atom": 0}, {"order": "spins opposed in 1/4 of the Cr–Cr pairs at 3.84 Å and none at 15.38 Å", "energy_meV_per_magnetic_atom": 39}, {"order": "spins opposed in half of the Cr–Cr pairs at 3.84 Å and none at 15.38 Å", "energy_meV_per_magnetic_atom": 89}, {"order": "spins opposed in all of the Cr–Cr pairs at 3.84 Å and none at 15.38 Å", "energy_meV_per_magnetic_atom": 124}]}, "ground_state": {"method": "r²SCAN", "program": "dft", "energy_above_hull_meV_per_atom": 5}, "notes_on_the_results": {"notes": ["By their coarse meshes of k-points, the list's energies can be several meV off.", "The magnetic order is undecided, since the lowest states are too close to rank with confidence. One of them has a net moment of 0.7 μB per formula unit, and the values are for another. Spins are parallel out to 15.35 Å, and opposed in all of the Cr–Cr pairs at 15.37 Å and in none at 15.82 Å. The spins form alternating (001) layers, 15.4 Å apart.", "This is the lowest state found from 12 collinear starts. The list's distances and energies, per Cr, are from rougher runs with fewer k-points, on the structure relaxed from parallel spins. With the two compared states relaxed and with the full k-points, this state lies 1.4 meV per Cr below parallel spins. The list leaves out further states, from +90 up."]}}